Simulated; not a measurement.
{"step": "COH* → OH* + C*", "face": "NiSi₂(111)", "about": "Part of a network of reactions for the thermal atomic layer deposition of NiSi2 on itself. The slab was cut from the crystal at rev-vdW-DF2's lattice (a = 5.437 Å), and is 10.9 Å thick, with its lowest 50% of atoms held and Si outermost. In rev-vdW-DF2 it had the lowest surface energy of 18 endings of 9 low-index faces that aren't polar, each in its smallest cell, at chemical potentials midway between those of the film's equilibria with its two neighbouring solids. In rev-vdW-DF2's tests of this slab with Cl, CO and an adatom, a finer k-mesh than the energies' moved an energy of adsorption by up to 0.02 eV (2.5%), a wider cell (where the site was the same) by 0.009 eV (1.1%), and more held layers by 0.01 eV (1.2%), where the percentages are of those energies' mean size.", "method": "Plane-wave PAW DFT in our DFT code. rev-vdW-DF2 made the structures and vibrations, from starts that learned potentials proposed, and r²SCAN+rVV10, optB88-vdW and RPBE are single points on those structures. optB88-vdW is close kin to rev-vdW-DF2, so their agreement shows little, and RPBE has no dispersion, so it binds large fragments too weakly. A star marks what is adsorbed. Each fragment is alone in its cell on a clean face, where a film that grows is crowded and rough. Energies are electronic, with no zero-point energy unless they say so. The slab is Ni36Si72, with its lowest 54 atoms held, in a cell of 1.15 nm² by 27.5 Å, with a dipole correction. Its k-mesh is 2×2 shifted for structures and 3×3 shifted for energies, which are extrapolated from a Gaussian smearing of 0.2 eV. Each energy had a search for lower electronic states. rev-vdW-DF2's also tested for a magnet, and the other methods have spin only where it found one. Wavenumbers are with the slab held still, so by the reduced mass the stretch of a bond to one of its atoms is too low, by up to about half where that atom is much the lighter. Reactants and products are each at their lowest found, and apart, from runs that aren't among those timed here. Atoms count as bonded within 1.22 times the sum of their covalent radii plus 0.1 Å, and hollows of different stacking aren't told apart.", "search": "The learned potential PET-MAD began 18 scans and 40 guesses with the bonds half made, and refined the lowest, which it also tried at 24 other places. Another learned potential climbed from 32 copies of the lowest tops. DFT tried 1 of the lowest paths, and a lower one may exist. Moves between sites and conformers are taken to be faster than the step. One calculator jumped between all these structures, which is the likely cause of any warning on its trajectory's energy.", "known_errors": ["Against 15 barriers of small molecules on Ru, Rh, Ir and NiAl, derived from measurements (three are those of functionals that match molecular beams, one of them RPBE), the mean absolute error was 0.41 eV (46% of the mean size) in rev-vdW-DF2, 0.50 (55%) in r²SCAN+rVV10, 0.35 (39%) in optB88-vdW and 0.16 (18%) in RPBE. On average rev-vdW-DF2 put the 7 from the gas 0.56 eV (77%) too low, the 5 splittings on the surface 0.29 eV (31%) too low and the 3 recombinations 0.28 eV (22%) too high. In rev-vdW-DF2, 29 differences between them of over 0.2 eV (0.87 on average) were 58% off, and 86% had the right sign. So rev-vdW-DF2 missed our pass mark (0.2 eV and 25%, with differences under 50% off and 85% right in sign). RPBE met it. Trends between faces are barely tested. No measured case had a halogen, a precursor or a large ligand, or was on Mo or a silicide.", "A random 162 steps were searched again on PET-MAD alone, about three times as hard and from another seed. In rev-vdW-DF2 its top was over 0.1 eV lower (about 14% of a typical barrier) in 24, and that much higher in 11. Only 10 of the lower ones were converged saddles that lead to the products, and those were at most 0.5 eV lower.", "As a test of the program alone, VASP made r²SCAN+rVV10 single points on the same structures for 1099 steps of smaller fragments without spin. Its barriers differed from our DFT code's by a mean 0.004 eV (0.6% of their mean size), and by at most 0.03."], "outcome": "The top is a saddle that was converged on DFT's forces, with a negative curvature along its mode. DFT relaxations from its two sides gave the structures before and after it. Those could stop at 0.05 eV/Å, so either may be a shelf and no true minimum.", "top_above_the_reactants_eV": {"rev-vdW-DF2": 0.65, "r²SCAN+rVV10": 0.65, "optB88-vdW": 0.62, "RPBE": 0.76, "range": "0.14 eV, 21% of their mean size (0.03 eV without RPBE)"}, "reaction_energy_eV": {"rev-vdW-DF2": -0.82, "r²SCAN+rVV10": -0.81, "optB88-vdW": -0.93, "RPBE": -0.87, "range": "0.12 eV, 14% of their mean size (0.12 eV without RPBE)", "signs": "agree"}, "rates": {"about": "By transition-state theory, at kT/h over the highest in free energy of the top and the two sides, with no tunnelling, diffusion or count of equivalent paths. Where two fragments meet, a constant is per site, and is to be multiplied by both coverages. The adsorbate's atoms vibrate harmonically on a rigid slab, with imaginary modes and those under 50 cm⁻¹ raised to that, which understates the entropy of what is loosely bound.", "°C": [200, 300, 400], "forward": {"rev-vdW-DF2_zero_point_change_to_the_top_eV": -0.06, "rev-vdW-DF2_prefactor_over_the_top_at_300_°C_per_s": "4.9e+12", "log10_rate_constant_per_s": {"rev-vdW-DF2": [6.4, 7.5, 8.4], "r²SCAN+rVV10": [6.4, 7.6, 8.4], "optB88-vdW": [6.7, 7.8, 8.5], "RPBE": [5.2, 6.6, 7.5], "range": [1.5, 1.2, 1.0], "range_without_RPBE": [0.3, 0.3, 0.1]}}, "backward": {"rev-vdW-DF2_zero_point_change_to_the_top_eV": -0.01, "rev-vdW-DF2_prefactor_over_the_top_at_300_°C_per_s": "1.7e+12", "log10_rate_constant_per_s": {"rev-vdW-DF2": [-3.3, -0.6, 1.3], "r²SCAN+rVV10": [-3.1, -0.4, 1.4], "optB88-vdW": [-4.2, -1.3, 0.7], "RPBE": [-5.0, -2.0, 0.1], "range": [1.9, 1.6, 1.3], "range_without_RPBE": [1.1, 0.9, 0.7]}}}, "in_rev-vdW-DF2": {"apart": {"COH*": "C to 1 Ni and 2 Si", "C*": "C to 1 Ni and 3 Si", "OH*": "O to 1 Si"}, "along_the_path": {"before": {"eV_against_the_top_on_the_structures_mesh": -0.61, "parting_C1–O2_Å": 1.37, "bonded": "C to 1 Ni and 2 Si"}, "top": {"eV_against_the_top_on_the_structures_mesh": 0.0, "parting_C1–O2_Å": 1.93, "bonded": "C to 1 Ni and 2 Si; O to 1 Si"}, "after": {"eV_against_the_top_on_the_structures_mesh": -0.86, "parting_C1–O2_Å": 3.49, "bonded": "C to 1 Ni and 3 Si; O to 1 Si"}}, "at_the_top": {"bonds_to_the_slab_Å": {"C1–Si(s)": [1.93, 1.93], "C1–Ni(s)": [1.94], "O2–Si(s)": [1.8]}, "own_bonds_Å": {"O2–H3": 0.98}, "bader_charge_e": -1.89, "bader_charges_e": {"C1": -1.27, "O2": -1.2, "H3": 0.58}, "work_function_eV": {"clean": 4.74, "with_it": 4.48}, "d_band_centre_of_the_bonded_atoms_when_clean_eV": -2.67, "largest_move_of_a_slab_atom_Å": 0.32, "wavenumbers_cm-1": "375i 159 252 383 467 502 619 845 3592", "structure_Å": "C1 0.00 0.00 0.81; O2 1.58 -0.83 1.54; H3 1.36 -1.54 2.18; Ni(s) 0.49 -0.27 -1.05; Si(s) -1.35 -1.22 0.18; Si(s) 0.39 1.79 0.19; Si(s) 2.33 -1.34 -0.02"}}, "run_times": ["a search for a fragment's poses with the learned potential PET-MAD (111 atoms): 274 s on 16 vCPUs (AMD EPYC).", "a search for a step's saddles with the learned potential PET-MAD (111 atoms): 1,928 s on 16 vCPUs (AMD EPYC).", "rev-vdW-DF2 search for a saddle and its ends in our DFT code, with the learned potential PET-MAD choosing the steps (111 atoms): 751 s on 16 vCPUs (AMD EPYC).", "rev-vdW-DF2 relaxation of a slab in our DFT code (108 atoms): 33 s on 16 vCPUs (AMD EPYC).", "rev-vdW-DF2 single point on a slab in our DFT code, with a search for lower electronic states, 3 runs (108 to 111 atoms): 26 to 305 s each on 16 vCPUs (AMD EPYC).", "r²SCAN+rVV10 single point on a slab in our DFT code, with a search for lower electronic states, 2 runs (108 to 111 atoms): 128 to 164 s each on 16 vCPUs (AMD EPYC).", "optB88-vdW single point on a slab in our DFT code, with a search for lower electronic states, 2 runs (108 to 111 atoms): 47 to 65 s each on 16 vCPUs (AMD EPYC).", "RPBE single point on a slab in our DFT code, with a search for lower electronic states, 2 runs (108 to 111 atoms): 45 to 68 s each on 16 vCPUs (AMD EPYC).", "searches for saddles and their ends with a learned potential, and not DFT (111 atoms): 18 s on one shared H100.", "rev-vdW-DF2 force constants of an adsorbate by finite differences in our DFT code (111 atoms): 439 s on 16 vCPUs (AMD EPYC)."]}